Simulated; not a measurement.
{"material": "amorphous Ge₂₁As₂₀S₅₉", "family": "selector and phase-change alloys", "design": {"base": "S", "second": "As", "second_percent": 20, "third": "Ge", "third_percent": 21, "fourth": null, "fourth_percent": 0}, "nominal_atomic_percent": {"As": 20.0, "Ge": 21.0, "S": 59.0}, "method": "One cell of this glass, which learned potentials quenched from the melt and DFT then relaxed. One cell's values scatter about the glass's. The melts were cooled under a load, which was chosen to bring six trial glasses near their measured densities. So fast a quench leaves more disorder than a real glass has, and the composition may really crystallise or unmix. VASP then calculated the cells in r²SCAN+rVV10 at one k-point, without spin. A cell counts as relaxed if no force is over 0.15 eV/Å. A learned potential proposes how the ions follow a strain or a field, and directions in which it slides are pinned. That can leave one cell's modulus a fifth too high. The moduli are Voigt's averages, an upper bound. Neighbours are counted within 0.4 Å of the sum of their covalent radii but not across four-membered rings, and their means are over the atoms. The mean bond length averages each kind of bond's median. The formation energy is from the elements' crystals and molecules, whose runs had their own cutoff and k-meshes, with no correction. The electrons' responses are plain r²SCAN's. The spectrum is of independent electrons on a finer mesh, with the empty bands raised by HSE06's shift. Tauc's line is fitted where α is 100,000 to 400,000 per cm. The index is at 1550 nm, from that spectrum alone. The index leaves out the defects' absorption, below the Tauc gap or under 0.25 eV in r²SCAN. A nearly gapless cell's index can be a fifth from the others'.", "check_against_measurements": {"summary": "Against measurements on chalcogenide films and glasses, this method's mean error, and its root-mean-square error in a change, were: density 3% low and 4% (32 cases, and 1 with no value); Young's modulus 14% low and 20% (32 cases); index 7% high and 11% (18 cases); dielectric constant κ 4% high and 24% (8 cases, and 2 with no value); Tauc gap 22% low and 29% (27 cases). Over amorphous materials of all sorts, they were 1% high and 2% for 50 bond lengths, and 1% high and 13% for 53 coordination numbers. Between like materials the Tauc gap did no better than predicting no change. There were too few cases to judge dielectric constant κ. No formation energy or thermal conductivity was compared.", "properties": {"density": {"bar": "met", "least_change_taken_as_resolved": "10%"}, "Young's modulus": {"bar": "missed, with an error in a change of 20%, against a bar of 13% and 44% for predicting no change", "least_change_taken_as_resolved": "22%"}, "refractive index": {"bar": "missed, with an error in a change of 11%, against a bar of 3.5% and 22% for predicting no change", "least_change_taken_as_resolved": "13%"}, "mean bond length": {"bar": "missed, with an error in a change of 2.7% among films, against a bar of 2% and 22% for predicting no change", "least_change_taken_as_resolved": "4%"}, "mean coordination number": {"bar": "missed, with an error in a change of 13% (15% among films), against a bar of 10% and 69% for predicting no change", "least_change_taken_as_resolved": "17%"}}, "failed": {"Tauc gap, between like materials": "an error in a change of 29%, against a bar of 9% and 24% for predicting no change"}}, "atoms_in_the_cell": {"As": 20, "Ge": 21, "S": 59}, "density_g_per_cm3": 2.972, "youngs_modulus_gpa": 14.267, "mean_coordination": 2.62, "mean_bond_length_angstrom": 2.272, "formation_energy_ev_per_atom": -0.206, "bulk_modulus_gpa": 12.229, "shear_modulus_gpa": 5.464, "failures": [], "structure_from_the_learned_potential": {"cubic_cell_side_angstrom": 13.931, "positions_angstrom": {"As": [[2.733, 12.412, 2.035], [6.542, 8.496, 13.488], [10.651, 10.392, 7.49], [1.93, 8.113, 0.97], [5.689, 11.126, 4.271], [1.759, 1.553, 5.053], [7.923, 10.301, 12.387], [3.889, 12.835, 4.259], [4.121, 2.086, 2.707], [13.154, 13.364, 11.991], [10.239, 11.518, 9.707], [0.196, 9.754, 7.998], [5.478, 2.857, 4.653], [2.88, 8.651, 3.213], [11.876, 13.093, 1.444], [5.283, 7.502, 5.114], [1.471, 10.653, 3.333], [4.302, 8.263, 9.957], [7.214, 2.816, 10.651], [12.638, 11.657, 10.25]], "Ge": [[11.059, 4.585, 10.672], [11.504, 4.055, 0.265], [3.454, 6.67, 12.367], [8.997, 11.977, 3.351], [10.653, 3.571, 4.943], [11.45, 9.761, 2.818], [5.11, 2.388, 13.462], [8.791, 12.762, 6.845], [9.273, 2.063, 11.877], [1.448, 12.679, 9.364], [2.124, 2.078, 8.53], [4.841, 9.829, 2.371], [8.064, 1.948, 6.28], [6.991, 13.662, 12.171], [9.08, 7.436, 11.468], [12.744, 2.576, 3.134], [7.511, 5.19, 5.721], [11.918, 7.55, 9.378], [12.478, 7.151, 1.869], [2.569, 3.298, 11.147], [2.847, 7.732, 6.848]], "S": [[10.162, 13.41, 8.492], [5.239, 6.473, 11.058], [3.786, 3.392, 9.271], [4.45, 9.217, 6.413], [12.322, 5.104, 12.425], [8.979, 5.451, 10.46], [4.166, 11.264, 0.792], [10.621, 8.14, 7.673], [10.53, 2.272, 3.128], [2.913, 8.727, 11.718], [6.305, 0.621, 0.191], [12.782, 4.215, 4.672], [6.894, 7.073, 6.677], [12.207, 5.364, 8.971], [9.668, 12.548, 1.292], [9.417, 9.816, 3.714], [11.156, 8.252, 11.366], [2.363, 3.23, 3.643], [3.724, 6.79, 0.648], [0.064, 8.229, 9.636], [13.805, 0.812, 3.996], [1.423, 12.8, 11.609], [6.176, 4.895, 3.925], [0.984, 2.841, 6.772], [10.888, 5.582, 1.774], [6.13, 0.872, 10.5], [6.873, 12.455, 2.897], [2.953, 0.012, 8.305], [0.851, 8.46, 6.244], [7.12, 3.69, 7.307], [8.386, 10.617, 7.119], [9.591, 2.924, 0.003], [3.561, 6.086, 5.558], [10.939, 2.394, 10.428], [2.153, 10.635, 8.723], [2.139, 11.754, 5.192], [9.613, 5.523, 5.081], [7.77, 8.964, 10.518], [2.978, 6.836, 8.84], [12.399, 8.073, 3.909], [7.033, 0.156, 7.121], [6.281, 3.907, 12.391], [12.805, 11.87, 13.667], [6.209, 11.622, 11.767], [3.177, 1.719, 12.598], [13.315, 2.922, 1.006], [11.766, 8.964, 0.752], [0.737, 2.365, 10.251], [10.251, 2.257, 6.706], [9.221, 13.761, 12.085], [7.481, 1.914, 4.136], [12.457, 11.739, 3.142], [6.738, 8.822, 1.772], [13.332, 13.087, 8.63], [8.399, 7.19, 13.568], [1.807, 5.223, 11.951], [4.748, 3.684, 1.29], [9.906, 13.232, 4.965], [0.552, 6.317, 1.434]]}}, "structure_relaxed_by_dft": {"cubic_cell_side_angstrom": 14.004, "positions_angstrom": {"As": [[2.68, 12.508, 2.057], [6.586, 8.579, 13.518], [10.723, 10.435, 7.529], [1.944, 8.115, 0.957], [5.691, 11.187, 4.274], [1.732, 1.532, 5.063], [7.993, 10.359, 12.456], [3.897, 12.891, 4.259], [4.167, 2.077, 2.779], [13.148, 13.427, 12.029], [10.258, 11.593, 9.719], [0.203, 9.824, 8.044], [5.507, 2.875, 4.723], [2.957, 8.69, 3.162], [11.917, 13.129, 1.403], [5.352, 7.597, 5.195], [1.487, 10.647, 3.318], [4.296, 8.268, 10.006], [7.284, 2.887, 10.753], [12.67, 11.697, 10.305]], "Ge": [[11.113, 4.645, 10.729], [11.573, 4.103, 0.26], [3.505, 6.655, 12.438], [9.034, 12.062, 3.359], [10.658, 3.558, 4.968], [11.509, 9.808, 2.828], [5.17, 2.375, 13.544], [8.88, 12.842, 6.821], [9.349, 2.096, 11.951], [1.431, 12.72, 9.416], [2.129, 2.045, 8.571], [4.858, 9.957, 2.306], [8.088, 1.948, 6.349], [7.091, 13.756, 12.226], [9.145, 7.488, 11.54], [12.761, 2.592, 3.145], [7.521, 5.218, 5.819], [11.966, 7.618, 9.444], [12.544, 7.177, 1.894], [2.625, 3.274, 11.191], [2.862, 7.786, 6.891]], "S": [[10.302, 13.463, 8.448], [5.259, 6.478, 11.083], [3.811, 3.373, 9.292], [4.455, 9.288, 6.492], [12.407, 5.128, 12.482], [9.022, 5.492, 10.527], [4.144, 11.46, 0.789], [10.622, 8.177, 7.767], [10.552, 2.263, 3.139], [2.93, 8.711, 11.793], [6.436, 0.65, 0.185], [12.792, 4.208, 4.715], [6.909, 7.101, 6.799], [12.274, 5.427, 9.027], [9.705, 12.585, 1.286], [9.482, 9.903, 3.744], [11.243, 8.263, 11.46], [2.383, 3.211, 3.68], [3.754, 6.797, 0.661], [0.042, 8.322, 9.709], [13.854, 0.824, 4.0], [1.366, 12.863, 11.667], [6.181, 4.932, 4.013], [0.983, 2.807, 6.802], [10.944, 5.612, 1.781], [6.225, 0.928, 10.56], [6.907, 12.572, 2.958], [2.941, 13.97, 8.337], [0.852, 8.532, 6.297], [7.125, 3.684, 7.387], [8.458, 10.694, 7.1], [9.631, 3.013, 13.987], [3.617, 6.169, 5.566], [10.994, 2.444, 10.48], [2.175, 10.677, 8.772], [2.154, 11.765, 5.174], [9.62, 5.518, 5.134], [7.875, 9.031, 10.553], [2.912, 6.888, 8.894], [12.387, 8.088, 3.945], [7.094, 0.117, 7.166], [6.285, 3.956, 12.486], [12.747, 11.894, 13.659], [6.299, 11.713, 11.825], [3.274, 1.668, 12.625], [13.362, 2.94, 1.021], [11.854, 8.997, 0.768], [0.769, 2.344, 10.315], [10.281, 2.24, 6.747], [9.33, 13.857, 12.141], [7.524, 1.957, 4.197], [12.531, 11.793, 3.112], [6.804, 9.025, 1.71], [13.396, 13.096, 8.644], [8.459, 7.273, 13.644], [1.862, 5.171, 12.055], [4.816, 3.64, 1.343], [9.981, 13.34, 4.94], [0.557, 6.337, 1.491]]}}, "run_times": ["melt and quench on a learned NEP in LAMMPS, and an anneal on PET-MAD-S 1.6, 6 runs (100 atoms): 1,213 to 1,430 s each on 4 vCPUs (AMD EPYC).", "r²SCAN+rVV10 relaxation in VASP, 6 runs (100 atoms): 318 to 749 s each on 16 vCPUs (AMD EPYC, Intel Xeon).", "r²SCAN response to a field in VASP, 4 runs (100 atoms): 1,762 to 3,090 s each on 16 vCPUs (AMD EPYC).", "r²SCAN+rVV10 force constants in VASP, 4 runs (100 atoms): 526 to 669 s each on 16 vCPUs (AMD EPYC).", "r²SCAN+rVV10 elastic constants in VASP, 6 runs (100 atoms): 755 to 1,237 s each on 16 vCPUs (AMD EPYC).", "HSE06 levels in VASP, 4 runs (100 atoms): 141 to 218 s each on 16 vCPUs (AMD EPYC, Intel Xeon).", "r²SCAN optical spectrum in VASP, 4 runs (100 atoms): 422 to 841 s each on 16 vCPUs (AMD EPYC, Intel Xeon)."]}